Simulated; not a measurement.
{"formula": "Zn3InGaO6", "space_group": "R3m", "property": "point defect", "of": {"defect": "F on O's site", "site": ["O", "3a", 0, 0, 0.5671]}, "method": {"name": "HSE06 supercell at one k-point, with the atoms held where r²SCAN left them after a search in PBEsol, and corrected for its size", "program": "VASP 6.6.1, with our DFT code for the band gap and the permittivities, and pydefect 0.10.1 for the correction"}, "notes": ["Only the nearest neighbours are listed, so longer bonds may be left out.", "The remaining notes are on the crystal's structure and ground state.", "The gap of an oxide of Zn, Cd, In or tetravalent Sn in r²SCAN is often half the real one."], "caution": "Some of these results are doubtful; see the notes after them.", "structure": {"cell": {"a": 3.288, "c": 41.393}, "sites": [["Zn", "3a", 0, 0, 0], ["Zn", "3a", 0, 0, 0.1243], ["Zn", "3a", 0, 0, 0.5197], ["In", "3a", 0, 0, 0.2599], ["Ga", "3a", 0, 0, 0.3955], ["O", "3a", 0, 0, 0.0624], ["O", "3a", 0, 0, 0.1719], ["O", "3a", 0, 0, 0.3481], ["O", "3a", 0, 0, 0.4431], ["O", "3a", 0, 0, 0.5671], ["O", "3a", 0, 0, 0.9528]], "relaxed_in": "r²SCAN", "starting_structure": "a calculated one from the Materials Project"}, "values": {"host_band_gap_eV": 2.8, "stable_charges": [1, 0], "transition_levels": [{"charges": "+1/0", "above_valence_band_eV": 2.77, "below_conduction_band_eV": 0.03, "kind": "shallow donor"}]}, "ground_state": {"method": "r²SCAN", "program": "our DFT code", "energy_above_hull_meV_per_atom": 14, "magnetic_order": "none"}, "notes_on_the_results": {"notes": ["Charges from +1 to −1 were calculated, in a supercell of 99 atoms whose images lie 9.9 Å apart. There, at one mean-value k-point, away from Γ, VASP relaxed twelve defect structures with PBEsol, and then, with r²SCAN, the best at each charge that the defect held. A relaxation stops, often at its first step in the second functional, once it is predicted to gain under 4 meV more in the first or 8 meV in the second, and that gain is counted. One that runs out of steps may have up to 50 meV left. The size correction (after Kumagai and Oba) uses a static permittivity of 9.6 to 11.5 by axis. Of three sites it is on the one that is lowest at a charge of +1, by 0.00 and 0.98 eV in PBEsol. Its other charges were started only there, and on another site its levels may differ. Of the six sites that O has, only three were calculated.", "VASP then ran HSE06 on two of the defect's structures and on the perfect cell, with the atoms held. Those are the states that were stable in r²SCAN or might become so, and the hybrid hasn't tested any other charge. The valence-band top is the perfect cell's highest level, moved by r²SCAN's step from its k-point to the true top, and the gap of 2.8 eV is HSE06's by our DFT code.", "As the Fermi level rises through the gap, the defect's charge goes from +1 to 0. (+1/0) is shallow: no deeper state of its electron was found, and a hydrogen-like model with a calculated band mass of 0.23 free-electron masses binds it by roughly 0.03 eV. No negative state was found to be stable in the gap.", "Counting from the valence-band top, the study from r²SCAN's energies, in the same gap, has (+1/0) shallow, about 0.03 eV from the conduction-band bottom by a hydrogen-like model.", "At a charge of +1, it has 1 Zn at 2.15 Å and 3 In at 2.34 Å, where O had 1 Zn at 1.96 Å and 3 In at 2.18 Å.", "At a charge of −1 the extra electrons spread widely from each of the search's usual starting structures that settled in PBEsol, whose conduction band lies too low. So four distorted starting structures were relaxed again at a k-point where that band lies 0.60 eV higher. None gave a settled structure with those electrons localised in the gap. A DX centre isn't ruled out.", "A shallow level's depth isn't the hybrid's own, since the model takes its mass and permittivity from the study in r²SCAN. HSE06 often makes so wide a gap too narrow, by a few tenths of an eV or, in the widest, by over 2 eV, so levels may lie further from one edge or both than is given, and one just inside the true gap may be missed."], "on_the_method": {"known_error": "Twenty donors' levels were 0.13 eV from measured ones on average, but the eight deeper than 0.1 eV were 0.3 off and the worst 1.2."}}, "run_times": {"this_property": ["Our DFT code, r²SCAN single point (11 atoms, 100 k-points): 7 s on 4 vCPUs (Intel Xeon Platinum 8488C).", "Our DFT code, HSE06 single point with band energies (11 atoms, 100 k-points, bands at 1 k-point): 48 s on 16 vCPUs (AMD EPYC).", "Our DFT code, r²SCAN single point with band energies (11 atoms, 169 k-points, bands at 4 k-points): 10 s on 4 vCPUs (AMD EPYC).", "Our DFT code, r²SCAN DFPT Γ-point phonons, permittivity and Born charges with their ground state (11 atoms, 128 k-points, further k-points of its own for the field's response): 62 s on 16 vCPUs (AMD EPYC).", "pydefect, finite-size charge corrections, 13 runs: 2 to 4 s each on 4 vCPUs, summing to 32 s.", "Its runs, timed or not, include those on the perfect crystal, and the semilocal search for the defect's structures."]}}